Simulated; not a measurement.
{"title": "Co-reactant's ligand exchange, on α-cristobalite SiO₂(101) with 4.9 single silanols per nm²: first HfCl₄ binds at O–H and loses Cl as HCl; and in this step H₂O₂ replaces the grafted group's Cl with OOH, releasing HCl", "sort": "co-reactant's ligand exchange", "process": "Steps of this sort occur in a co-reactant's half-cycle of atomic layer deposition. These molecules and this surface are one of many combinations that were calculated for comparison, and need not be a working process.", "equation": "O–HfCl₃* + H₂O₂ → O–HfCl₂(OOH)* + HCl", "notation": "A star marks what is bound to the surface. The atoms before a grafted atom count the surface's hydrogens that its ligands have taken, and it may be bonded to more.", "surface": "α-cristobalite SiO₂(101) with 4.9 single silanols per nm², carrying the product of O–H* + HfCl₄ → O–HfCl₃* + HCl. Its Hf atom is bonded to one O and one OH of the face's own", "molecules": ["HfCl₄, hafnium tetrachloride", "H₂O₂, hydrogen peroxide", "HCl, hydrogen chloride"], "series": [{"series": "on α-cristobalite SiO₂(101) with 4.9 single silanols per nm²: first MCl₄ binds at O–H and loses Cl as HCl; and in this step H₂O₂ replaces the grafted group's Cl with OOH, releasing HCl", "what_changes": "the central atom M", "here": "Hf"}, {"series": "on α-cristobalite SiO₂(101) with 4.9 single silanols per nm²: first HfL₄ binds at O–H and loses L as HL; and in this step H₂O₂ replaces the grafted group's L with OOH, releasing HL", "what_changes": "the ligand L", "here": "Cl"}, {"series": "on α-cristobalite SiO₂(101) with 4.9 single silanols per nm²: first HfCl₄ binds at O–H and loses Cl as HCl; and in this step HY replaces the grafted group's Cl with Y, releasing HCl", "what_changes": "the molecule HY", "here": "H₂O₂"}], "method": {"slab": "The slab was cut from the bulk crystal, with two sheets of tetrahedra. Its lowest layers are held at the bulk's places, and their cut bonds are capped with H. Its top was annealed with the learned potential PET-MAD-S 1.6, and r²SCAN+rVV10 then chose among several forms. The cell has r²SCAN+rVV10's own lattice constants. For this record DFT relaxed all but the 40 held atoms of the slab's 115 (HfSi₃₂H₁₅O₆₄Cl₃), in a periodic cell of 12.86 by 12.86 Å at 99° (1.63 nm²) that is 25 Å high.", "dft": "Plane-wave PAW DFT in our DFT code, with a cutoff of 540 eV (around which the plane waves fade out), the Γ point alone, Gaussian smearing of 0.01 eV and a dipole correction. Each gas is one molecule in a box, at the same cutoff. Structures were converged on r²SCAN+rVV10's own forces, to 0.03 eV/Å unless a doubt says otherwise, by our optimiser, in which a learned potential only chooses the next point. Each energy is then a single point with a search for lower electronic states, magnetic ones included. The values in HSE06-D3(BJ), rev-vdW-DF2, RPBE and ωB97M-V are such single points on r²SCAN+rVV10's structures, and not those methods' own minima or saddles. RPBE has no dispersion term, so can put a state that dispersion binds, as it does a large adsorbed molecule, far too high.", "search": "Paths were searched with the potential PET-MAD (PET-MAD-S 1.6, learned from r²SCAN without spin), with D3(BJ) added. From 8 choices of reacting atoms it relaxed 220 poses with the bonds half made, tried to climb from 32 of them to saddles, and drove the bonds from 20 other starts, and found 26 paths, repeats included. The choices were of these sorts: at the grafted Hf, with the molecule's hydrogen going straight to the Cl; at the grafted Hf, with the molecule's proton passed on by an OH bonded to one Si; at the grafted Hf, with the molecule's proton passed on by an OH bonded to one Hf and one Si. A second learned potential made 169 further searches for saddles and relaxed 200 poses of the adsorbed gas. 8 of the lowest paths were then tried in DFT. The record gives one that runs downhill from the gas if there is one, and otherwise the lowest, preferring those without side reactions. Each saddle has a negative curvature in DFT, and was followed down on both sides. A lower path, or another reaction altogether, may exist. Any barrier between the gas and the path's start wasn't searched for in DFT.", "zero_point_terms": "They are harmonic, from the vibrations of 12 atoms at and around the reacting bonds, with all the others held. Each is for r²SCAN+rVV10's own states, and needn't suit a method whose value is between others.", "warnings": "The optimiser's points go through the program's interface for dynamics, which can warn of a trajectory's energy whenever the search jumps to an unrelated structure. A real change of electronic state at a given structure shows against its single point, and is then listed as a doubt."}, "known_errors": ["This sort of step missed our check against measurements. Against 4 measured apparent activation energies, of silanes with silica's OH and of water with Al–CH₃, with zero-point terms added, r²SCAN+rVV10 was off by 0.27 eV on average (31% of their mean size), and too low in 2. On the same structures the error was 0.26 eV (30%) in HSE06-D3(BJ), 0.28 eV (33%) in rev-vdW-DF2, 0.48 eV (56%) in RPBE. Of 5 differences over 0.3 eV between those cases, r²SCAN+rVV10 had the right sign in 3, and was off by 0.45 eV (55%) on average. One reference was measured in supercritical CO₂, and one is our slope through two measured rates. No barrier of a metal precursor, or on a nitride, was checked. As a rough test of energies, one molecule's ligand exchanges in r²SCAN+rVV10 released this share of a whole cycle's measured heat, which includes the film's condensation: 72% for Al₂O₃.", "In 97 random steps of this kind, searched with one potential, a second search with twice the tries found a path more than 0.1 eV lower, or one with no barrier, in 16, where barriers averaged 0.9 eV. Three slower ones hadn't ended, and neither search can find a mechanism that wasn't among its routes.", "On our structures, mostly of non-metals, VASP's single points repeated 133 of r²SCAN+rVV10's barriers to 0.008 eV on average (1% of their mean size), and 159 reaction energies to 0.012 eV (1%). A finer k-mesh moved such values by under 0.01 eV on average (under 1%), and by 0.17 eV at most.", "Energies are electronic ones, extrapolated to no smearing, with no zero-point, thermal or entropy terms and no spin–orbit coupling. They hold for this slab and coverage, and the slab's size wasn't varied for this case."], "reacting_bonds": {"site_and_mechanism": "at the grafted Hf, with the molecule's proton passed on by an OH bonded to one Hf and one Si", "bonds_to_form": ["Hf112–O116", "H118–O104", "H108–Cl114"], "bonds_to_break": ["O116–H118", "O104–H108"], "bonds_free_to_break_or_stay": ["Hf112–Cl114"]}, "outcome": "Two saddles were found on the path. The path's largest rise is from the adsorbed complex to the products apart.", "values": [{"quantity": "barrier"}, {"quantity": "saddle's energy from the gas"}, {"quantity": "reverse barrier"}, {"quantity": "largest rise"}, {"quantity": "adsorption energy", "definition": "The energy of the adsorbed complex less that of the reactants apart. It's negative where the gas binds, before it reacts. Only places near the reacting sites were searched.", "eV": {"r²SCAN+rVV10": -1.03, "HSE06-D3(BJ)": -0.85, "rev-vdW-DF2": -0.9, "RPBE": -0.25, "ωB97M-V": -0.95}, "agreement": "The slab's 4 methods with dispersion agree on the sign, and span 0.18 eV, or 17% of r²SCAN+rVV10's value. RPBE, without dispersion, has the same sign as r²SCAN+rVV10.", "zero_point_term_to_add_eV": {"r²SCAN+rVV10": 0.05}}, {"quantity": "reaction energy", "definition": "The energy of the products apart less that of the reactants apart. It's negative where the step releases energy. The surface after was relaxed from this path's end, and may not be in its lowest form.", "eV": {"r²SCAN+rVV10": -0.01, "HSE06-D3(BJ)": 0.16, "rev-vdW-DF2": 0.03, "RPBE": 0.14, "ωB97M-V": 0.05}, "agreement": "The slab's 4 methods with dispersion lie on both sides of zero, and span 0.17 eV.", "zero_point_term_to_add_eV": {"r²SCAN+rVV10": -0.1}}, {"quantity": "reaction energy to the lowest product found", "definition": "The same equation's energy, to the lowest product of a separate search over sites and conformers, which a learned potential proposed and DFT relaxed. No path to that product was calculated. This case's series take this value. Its route or site, before it relaxed: at the grafted Hf, with the molecule's proton passed on by an OH bonded to one Hf and one Si. In it O104 is bonded to H118, Si81 and Hf112; Hf112 is bonded to O98, O116, O117, O104, Cl113 and Cl115; O116 is bonded to O117 and Hf112; H118 is bonded to O104.", "eV": {"r²SCAN+rVV10": -0.08, "HSE06-D3(BJ)": 0.1, "rev-vdW-DF2": -0.05, "RPBE": 0.12, "ωB97M-V": -0.02}, "agreement": "The slab's 4 methods with dispersion disagree on the sign, and span 0.18 eV. RPBE, without dispersion, has the opposite sign to r²SCAN+rVV10."}, {"quantity": "reaction energy before anything leaves", "definition": "The energy of the path's end less that of the reactants apart.", "eV": {"r²SCAN+rVV10": -0.19, "HSE06-D3(BJ)": -0.05, "rev-vdW-DF2": -0.14, "RPBE": 0.32, "ωB97M-V": 0.04}, "agreement": "The slab's 4 methods with dispersion disagree on the sign, and span 0.23 eV, or 121% of r²SCAN+rVV10's value. RPBE, without dispersion, has the opposite sign to r²SCAN+rVV10.", "zero_point_term_to_add_eV": {"r²SCAN+rVV10": -0.05}}, {"quantity": "desorption energy of what leaves", "definition": "The energy of the products apart less that of the path's end. It includes the surface's relaxation afterwards, and no barrier to it was searched for.", "eV": {"r²SCAN+rVV10": 0.17, "HSE06-D3(BJ)": 0.21, "rev-vdW-DF2": 0.18, "RPBE": -0.18, "ωB97M-V": 0.01}, "agreement": "The slab's 4 methods with dispersion agree on the sign, and span 0.20 eV, or 118% of r²SCAN+rVV10's value. RPBE, without dispersion, has the opposite sign to r²SCAN+rVV10.", "zero_point_term_to_add_eV": {"r²SCAN+rVV10": -0.05}}], "states": {"about": "All of these are r²SCAN+rVV10's, unless a key names another method. An atom's number is its place in the cell, and a bonded neighbour is any atom within about 1.3 times the sum of the covalent radii, which at a saddle can be a mere contact. Energies count from the surface before the step, with any arriving gas far away. An imaginary wavenumber is from DFT's curvature along a direction that the optimiser's model gave, so its size is a lower limit. Stiff vibrations are the harmonic ones above 1300 cm⁻¹, of the atoms around the reacting bonds alone. A slab's gap and edges are those of the whole thin slab at its k-points, surface states and underside included, so they aren't the material's own. Where a molecule has no bound empty level, its LUMO is a state of its box. The dipole is the whole cell's, and is positive where its positive end is on top.", "in_order": [{"state": "the surface before the step", "is": "a minimum", "lengths_Å": {"H108–Cl114": 2.76, "O104–H108": 0.98, "Hf112–Cl114": 2.36}, "stiff_vibrations_per_cm": [3569], "bonded_neighbours_Å": {"O104": "H108 0.98, Si81 1.67, Hf112 2.35", "H108": "O104 0.98", "Hf112": "O98 1.92, O104 2.35, Cl113 2.33, Cl114 2.36, Cl115 2.38", "Cl114": "Hf112 2.36"}, "bader_charges_e": {"O104": -1.46, "H108": 0.65, "Hf112": 2.55, "Cl114": -0.65}, "gap_eV": {"r²SCAN+rVV10": 5.37, "HSE06-D3(BJ)": 6.35}, "band_edges_from_the_vacuum_eV": {"r²SCAN+rVV10": {"highest_filled": -8.23, "lowest_empty": -2.86}, "HSE06-D3(BJ)": {"highest_filled": -8.85, "lowest_empty": -2.5}}, "dipole_e_Å": -0.46}, {"state": "the arriving gas", "is": "a molecule of H₂O₂", "lengths_Å": {"O116–H118": 0.97}, "stiff_vibrations_per_cm": [1332, 1444, 3758, 3761], "bonded_neighbours_Å": {"O116": "H118 0.97, O117 1.45", "H118": "O116 0.97"}, "bader_charges_e": {"O116": -0.57, "H118": 0.57}, "homo_lumo_gap_eV": {"r²SCAN+rVV10": 5.92, "HSE06-D3(BJ)": 7.33}}, {"state": "the adsorbed complex", "is": "a minimum off the path, the lowest that was found with the gas whole, which may lie at another site", "energy_eV": -1.03, "lengths_Å": {"O116–H118": 1.01, "O116–Hf112": 2.24, "H118–O97": 1.59}, "stiff_vibrations_per_cm": [1376, 1528, 2980, 3596, 3716], "bonded_neighbours_Å": {"O97": "H101 0.97, Si73 1.65", "Hf112": "O98 1.97, O116 2.24, O104 2.37, Cl113 2.34, Cl115 2.39, Cl114 2.45", "O116": "H118 1.01, O117 1.45, Hf112 2.24", "H118": "O116 1.01"}, "bader_charges_e": {"O97": -1.45, "Hf112": 2.6, "O116": -0.71, "H118": 0.67, "sum over the atoms from the gas": 0.0}, "gap_eV": {"r²SCAN+rVV10": 5.08, "HSE06-D3(BJ)": 6.19}, "dipole_e_Å": -0.58}, {"state": "the path's start", "is": "a minimum", "energy_eV": -0.72, "lengths_Å": {"Hf112–O116": 2.33, "H118–O104": 1.64, "H108–Cl114": 3.68, "O116–H118": 1.01, "O104–H108": 0.97, "Hf112–Cl114": 2.38}, "other_bonds_since_the_reactants": "O104–Hf112 parted"}, {"state": "saddle 1", "is": "a saddle", "energy_eV": -0.14, "lengths_Å": {"Hf112–O116": 2.05, "H118–O104": 1.03, "H108–Cl114": 1.72, "O116–H118": 1.55, "O104–H108": 1.08, "Hf112–Cl114": 3.36}, "angles_deg": {"H118–O116–Hf112": 123, "Cl114–Hf112–O116": 68, "O116–H118–O104": 162, "H108–O104–H118": 98, "O104–H108–Cl114": 159, "Hf112–Cl114–H108": 86}, "imaginary_wavenumber_per_cm": 30, "stiff_vibrations_per_cm": [1395, 1590, 1947, 2654, 3073], "bonded_neighbours_Å": {"O104": "H118 1.03, H108 1.08, Si81 1.69", "H108": "O104 1.08", "Hf112": "O98 1.92, O116 2.05, O117 2.21, Cl113 2.33, Cl115 2.38", "Cl114": "none", "O116": "O117 1.47, Hf112 2.05", "H118": "O104 1.03"}, "bader_charges_e": {"O104": -1.41, "H108": 0.61, "Hf112": 2.58, "Cl114": -0.67, "O116": -0.61, "H118": 0.67}, "gap_eV": {"r²SCAN+rVV10": 4.99, "HSE06-D3(BJ)": 6.36}, "dipole_e_Å": -0.33, "other_bonds_since_the_reactants": "Hf112–O117 formed, and O104–Hf112 parted"}, {"state": "intermediate 1", "is": "a minimum", "energy_eV": -0.2, "lengths_Å": {"Hf112–O116": 2.06, "H118–O104": 1.03, "H108–Cl114": 1.7, "O116–H118": 1.53, "O104–H108": 1.1, "Hf112–Cl114": 3.95}, "other_bonds_since_the_reactants": "O105–Hf112 and Hf112–O117 formed, and O104–Hf112 parted"}, {"state": "saddle 2", "is": "a saddle", "energy_eV": -0.19, "lengths_Å": {"Hf112–O116": 2.03, "H118–O104": 0.99, "H108–Cl114": 1.46, "O116–H118": 1.72, "O104–H108": 1.32, "Hf112–Cl114": 3.89}, "angles_deg": {"H118–O116–Hf112": 123, "Cl114–Hf112–O116": 61, "O116–H118–O104": 160, "H108–O104–H118": 96, "O104–H108–Cl114": 165, "Hf112–Cl114–H108": 78}, "imaginary_wavenumber_per_cm": 41, "stiff_vibrations_per_cm": [1364, 1434, 3155, 3237], "bonded_neighbours_Å": {"O104": "H118 0.99, Si81 1.66", "H108": "Cl114 1.46", "Hf112": "O98 1.93, O116 2.03, O117 2.17, O105 2.42, Cl113 2.36, Cl115 2.43", "Cl114": "H108 1.46", "O116": "O117 1.47, Hf112 2.03", "H118": "O104 0.99"}, "bader_charges_e": {"O104": -1.42, "H108": 0.52, "Hf112": 2.6, "Cl114": -0.56, "O116": -0.59, "H118": 0.66}, "gap_eV": {"r²SCAN+rVV10": 5.04, "HSE06-D3(BJ)": 6.41}, "dipole_e_Å": -0.38, "other_bonds_since_the_reactants": "O105–Hf112 and Hf112–O117 formed, and O104–Hf112 parted"}, {"state": "the path's end", "is": "a minimum", "energy_eV": -0.19, "lengths_Å": {"Hf112–O116": 2.03, "H118–O104": 0.98, "H108–Cl114": 1.38, "O116–H118": 1.77, "O104–H108": 1.5, "Hf112–Cl114": 4.11}, "stiff_vibrations_per_cm": [1373, 1797, 3223, 3369], "bonded_neighbours_Å": {"O104": "H118 0.98, Si81 1.65", "H108": "Cl114 1.38", "Hf112": "O98 1.93, O116 2.03, O117 2.17, O105 2.42, Cl113 2.36, Cl115 2.43", "Cl114": "H108 1.38", "O116": "O117 1.47, Hf112 2.03", "H118": "O104 0.98"}, "bader_charges_e": {"O104": -1.44, "H108": 0.47, "Hf112": 2.6, "Cl114": -0.48, "O116": -0.59, "H118": 0.65}, "gap_eV": {"r²SCAN+rVV10": 5.06, "HSE06-D3(BJ)": 6.44}, "dipole_e_Å": -0.28, "other_bonds_since_the_reactants": "O105–Hf112 and Hf112–O117 formed, and O104–Hf112 parted"}, {"state": "the surface after the step", "is": "a minimum", "lengths_Å": {"Hf112–O116": 2.02, "H118–O104": 0.97, "O116–H118": 2.03}, "stiff_vibrations_per_cm": [3682, 3746], "bonded_neighbours_Å": {"O104": "H118 0.97, Si81 1.62", "Hf112": "O98 1.93, O116 2.02, O117 2.27, O105 2.33, Cl113 2.35, Cl115 2.42", "O116": "O117 1.48, Hf112 2.02", "H118": "O104 0.97"}, "bader_charges_e": {"O104": -1.46, "Hf112": 2.6, "O116": -0.59, "H118": 0.63}, "gap_eV": {"r²SCAN+rVV10": 5.25, "HSE06-D3(BJ)": 6.65}, "band_edges_from_the_vacuum_eV": {"r²SCAN+rVV10": {"highest_filled": -7.8, "lowest_empty": -2.55}, "HSE06-D3(BJ)": {"highest_filled": -8.6, "lowest_empty": -1.95}}, "dipole_e_Å": -0.12, "other_bonds_since_the_reactants": "O105–Hf112 and Hf112–O117 formed, and O104–Hf112 parted"}, {"state": "the leaving gas", "is": "a molecule of HCl", "lengths_Å": {"H108–Cl114": 1.28}, "stiff_vibrations_per_cm": [2971], "bonded_neighbours_Å": {"H108": "Cl114 1.28", "Cl114": "H108 1.28"}, "bader_charges_e": {"H108": 0.29, "Cl114": -0.29}, "homo_lumo_gap_eV": {"r²SCAN+rVV10": 7.77, "HSE06-D3(BJ)": 8.29}}]}, "structures": {"about": "Positions in Å of the reacting groups and the atoms that hold them, with the vacuum along +z. The slab is periodic in its plane, so two bonded atoms may be printed a cell apart. The minima and saddles are r²SCAN+rVV10's.", "the path's start": "Si81 5.11 12.27 12.76; O98 1.33 11.14 13.81; O104 4.79 11.63 14.24; O105 1.02 14.80 14.26; H108 5.03 10.71 14.39; Hf112 0.97 10.97 15.69; Cl113 -0.49 9.16 15.55; Cl114 2.63 9.99 17.08; Cl115 -0.38 12.68 16.54; O116 2.66 12.57 15.51; O117 3.25 13.04 16.74; H118 3.46 12.23 15.00; H119 3.34 12.20 17.24", "saddle 1": "Si81 5.15 12.35 12.75; O98 1.16 11.36 13.73; O104 4.91 11.87 14.36; O105 1.27 14.56 14.18; H108 4.55 10.89 14.65; Hf112 1.16 11.98 15.55; Cl113 0.35 10.10 16.66; Cl114 3.62 9.70 15.47; Cl115 -0.59 13.43 16.26; O116 3.01 12.86 15.74; O117 2.84 12.07 16.98; H118 4.25 12.43 14.91; H119 3.32 11.22 16.77", "saddle 2": "Si81 5.12 12.26 12.78; O98 1.30 11.55 13.61; O104 4.88 11.77 14.35; O105 1.15 14.51 14.17; H108 4.44 10.66 14.90; Hf112 1.03 12.39 15.33; Cl113 0.01 10.46 16.21; Cl114 3.77 9.66 15.73; Cl115 -0.68 13.83 16.30; O116 2.94 12.96 15.77; O117 2.51 12.12 16.90; H118 4.31 12.38 14.89; H119 2.97 11.25 16.74", "the path's end": "Si81 5.12 12.21 12.80; O98 1.31 11.54 13.61; O104 4.87 11.70 14.34; O105 1.14 14.49 14.18; H108 4.53 10.48 15.15; Hf112 1.02 12.36 15.33; Cl113 0.04 10.39 16.18; Cl114 4.00 9.63 16.10; Cl115 -0.71 13.77 16.29; O116 2.92 12.92 15.78; O117 2.46 12.12 16.94; H118 4.30 12.29 14.88; H119 2.95 11.26 16.84"}, "run_times": ["search for the lowest product with the learned potential PET-MAD and D3(BJ), 2 runs (117 to 119 atoms): 401 to 749 s each on 16 vCPUs (AMD EPYC).", "first guesses at the step's saddles with the learned potential PET-MAD and D3(BJ), 2 runs (117 to 119 atoms): 317 to 359 s each on 16 vCPUs (AMD EPYC).", "relaxations with a learned potential, and not DFT, 3 runs (115 to 119 atoms): 28 to 51 s each on one shared H100.", "checks of the proposed structures with the learned potential PET-MAD and D3(BJ), 3 runs (117 to 119 atoms): 31 to 398 s each on 8 vCPUs (AMD EPYC, Intel Xeon).", "r²SCAN+rVV10 relaxation in our DFT code, with the learned potential PET-MAD choosing the steps, 16 runs (112 to 119 atoms): 25 to 320 s each on 16 vCPUs (AMD EPYC, Intel Xeon).", "r²SCAN+rVV10 single point in our DFT code, with a search for lower electronic states, 21 runs (112 to 119 atoms): 40 to 287 s each on 16 vCPUs (AMD EPYC, Intel Xeon).", "r²SCAN+rVV10 relaxation of a molecule in our DFT code, with the learned potential PET-MAD choosing the steps, 3 runs (2 to 5 atoms): 17 to 18 s each on 8 vCPUs (AMD EPYC).", "r²SCAN+rVV10 single point of a molecule in our DFT code, with a search for lower electronic states, 3 runs (2 to 5 atoms): 17 to 31 s each on 8 vCPUs (AMD EPYC).", "search for the step's paths with the learned potential PET-MAD and D3(BJ) (119 atoms): 5,934 s on 16 vCPUs (AMD EPYC).", "searches for saddles and their ends with a learned potential, and not DFT, 3 runs (119 atoms): 38 to 271 s each on one shared H100.", "turning groups about their bonds, with no energies: 3 s on 4 vCPUs (AMD EPYC).", "r²SCAN+rVV10 search for saddles and their ends in our DFT code, with the learned potential PET-MAD choosing the steps (119 atoms): 2,702 s on 16 vCPUs (AMD EPYC).", "rev-vdW-DF2 single point in our DFT code, with a search for lower electronic states, 2 runs (115 to 117 atoms): 55 to 59 s each on 16 vCPUs (AMD EPYC, Intel Xeon).", "RPBE single point in our DFT code, with a search for lower electronic states, 2 runs (115 to 117 atoms): 38 to 58 s each on 16 vCPUs (AMD EPYC, Intel Xeon).", "HSE06-D3(BJ) single point in our DFT code, with a search for lower electronic states, 2 runs (115 to 117 atoms): 13 to 14 s each on one H200.", "ωB97M-V single point in our DFT code, with a search for lower electronic states, 2 runs (115 to 117 atoms): 35 to 47 s each on one H200.", "rev-vdW-DF2 single point of a molecule in our DFT code, with a search for lower electronic states, 2 runs (2 to 4 atoms): 15 s each on 8 vCPUs (AMD EPYC).", "RPBE single point of a molecule in our DFT code, with a search for lower electronic states, 2 runs (2 to 4 atoms): 8 to 10 s each on 8 vCPUs (AMD EPYC).", "HSE06-D3(BJ) single point of a molecule in our DFT code, with a search for lower electronic states, 2 runs (2 to 4 atoms): 15 s each on 8 vCPUs (AMD EPYC).", "ωB97M-V single point of a molecule in our DFT code, with a search for lower electronic states, 2 runs (2 to 4 atoms): 37 to 38 s each on 8 vCPUs (AMD EPYC).", "rev-vdW-DF2 single points on 5 structures in our DFT code, with a search for lower electronic states (119 atoms): 257 s on 16 vCPUs (AMD EPYC).", "RPBE single points on 5 structures in our DFT code, with a search for lower electronic states (119 atoms): 170 s on 16 vCPUs (AMD EPYC).", "HSE06-D3(BJ) single points on 5 structures in our DFT code, with a search for lower electronic states (119 atoms): 62 s on one H200.", "ωB97M-V single points on 5 structures in our DFT code, with a search for lower electronic states (119 atoms): 188 s on one H200.", "r²SCAN+rVV10 force constants by finite differences in our DFT code, 6 runs (115 to 119 atoms): 379 to 886 s each on 16 vCPUs (AMD EPYC, Intel Xeon).", "r²SCAN+rVV10 force constants by finite differences in our DFT code, 2 runs (2 to 4 atoms): 33 to 62 s each on 8 vCPUs (AMD EPYC)."]}